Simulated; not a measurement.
{"formula": "SrF2", "space_group": "Fm-3m", "property": "sound and Debye temperature", "units": {"Debye temperature": "K", "longitudinal speed of sound": "km/s", "transverse speed of sound": "km/s"}, "notes": ["The starting structure is a measured one from the Crystallography Open Database, with 3 atoms in the primitive cell.", "A method without structure_from relaxed the crystal itself. Its time sums all of its runs on this crystal, with any search of magnetic orders. A method with structure_from starts from that ground state, whose runs its time leaves out, and so does one with relaxed_again_from, which then relaxes the crystal by its own method. Runs on elements and free atoms, which many crystals share, are mostly left out too. Machines differ, so like runs' times can differ severalfold. K-points are counted before symmetry."], "calculated": {"the local density approximation": [{"method": "LDA, from the elastic constants", "program": "our DFT code", "structure_from": "LDA", "calculation": "Christoffel's equation for sound", "values": {"longitudinal speed of sound": 5.44, "transverse speed of sound": 2.87, "Debye temperature": 386}, "vCPU_hours": 0.0067, "longest_run": "Our DFT code, LDA relaxation in a fixed cell for the elastic constants (3 atoms, 7×7×7 k-mesh, 3 steps): 3 s on 4 vCPUs (Intel Xeon)"}], "GGAs": [{"method": "AM05, from the elastic constants", "program": "VASP 6.6.1", "structure_from": "AM05", "calculation": "Christoffel's equation for sound", "values": {"longitudinal speed of sound": 5.16, "transverse speed of sound": 2.83, "Debye temperature": 371}}, {"method": "BLYP, from the elastic constants", "program": "our DFT code", "structure_from": "BLYP", "calculation": "Christoffel's equation for sound", "values": {"longitudinal speed of sound": 5.06, "transverse speed of sound": 2.76, "Debye temperature": 355}, "vCPU_hours": 0.0067, "longest_run": "Our DFT code, BLYP relaxation in a fixed cell for the elastic constants (3 atoms, 7×7×7 k-mesh, 3 steps): 3 s on 4 vCPUs (Intel Xeon)"}, {"method": "PBE, from the elastic constants", "program": "our DFT code", "structure_from": "PBE", "calculation": "Christoffel's equation for sound", "values": {"longitudinal speed of sound": 5.08, "transverse speed of sound": 2.77, "Debye temperature": 358}, "vCPU_hours": 0.013, "longest_run": "Our DFT code, PBE relaxation in a fixed cell for the elastic constants (3 atoms, 7×7×7 k-mesh, 3 steps): 6 s on 4 vCPUs (Intel Xeon)"}, {"method": "PBEsol, from the elastic constants", "program": "our DFT code", "structure_from": "PBEsol", "calculation": "Christoffel's equation for sound", "values": {"longitudinal speed of sound": 5.22, "transverse speed of sound": 2.81, "Debye temperature": 372}, "vCPU_hours": 0.0044, "longest_run": "Our DFT code, PBEsol relaxation in a fixed cell for the elastic constants (3 atoms, 7×7×7 k-mesh, 3 steps): 2 s on 4 vCPUs (Intel Xeon)"}, {"method": "revPBE, from the elastic constants", "program": "our DFT code", "structure_from": "revPBE", "calculation": "Christoffel's equation for sound", "values": {"longitudinal speed of sound": 4.89, "transverse speed of sound": 2.7, "Debye temperature": 344}, "vCPU_hours": 0.0078, "longest_run": "Our DFT code, revPBE relaxation in a fixed cell for the elastic constants (3 atoms, 7×7×7 k-mesh, 3 steps): 4 s on 4 vCPUs (Intel Xeon)"}, {"method": "RPBE, from the elastic constants", "program": "our DFT code", "structure_from": "RPBE", "calculation": "Christoffel's equation for sound", "values": {"longitudinal speed of sound": 4.84, "transverse speed of sound": 2.67, "Debye temperature": 339}, "vCPU_hours": 0.0067, "longest_run": "Our DFT code, RPBE relaxation in a fixed cell for the elastic constants (3 atoms, 7×7×7 k-mesh, 3 steps): 3 s on 4 vCPUs (Intel Xeon)"}], "GGAs with dispersion forces": [{"method": "BEEF-vdW, from the elastic constants", "program": "VASP 6.6.1", "structure_from": "BEEF-vdW", "calculation": "Christoffel's equation for sound", "values": {"longitudinal speed of sound": 4.92, "transverse speed of sound": 2.72, "Debye temperature": 348}}, {"method": "optB86b-vdW, from the elastic constants", "program": "VASP 6.6.1", "structure_from": "optB86b-vdW", "calculation": "Christoffel's equation for sound", "values": {"longitudinal speed of sound": 5.23, "transverse speed of sound": 2.83, "Debye temperature": 370}}, {"method": "optB88-vdW, from the elastic constants", "program": "VASP 6.6.1", "structure_from": "optB88-vdW", "calculation": "Christoffel's equation for sound", "values": {"longitudinal speed of sound": 5.22, "transverse speed of sound": 2.82, "Debye temperature": 369}}, {"method": "PBE+D3, from the elastic constants", "program": "our DFT code", "structure_from": "PBE+D3", "calculation": "Christoffel's equation for sound", "values": {"longitudinal speed of sound": 5.13, "transverse speed of sound": 2.78, "Debye temperature": 362}, "vCPU_hours": 0.0089, "longest_run": "Our DFT code, PBE+D3 relaxation in a fixed cell for the elastic constants (3 atoms, 7×7×7 k-mesh, 3 steps): 4 s on 4 vCPUs (Intel Xeon)"}, {"method": "rev-vdW-DF2, from the elastic constants", "program": "VASP 6.6.1", "structure_from": "rev-vdW-DF2", "calculation": "Christoffel's equation for sound", "values": {"longitudinal speed of sound": 5.22, "transverse speed of sound": 2.83, "Debye temperature": 370}}, {"method": "revPBE+D3, from the elastic constants", "program": "our DFT code", "structure_from": "revPBE+D3", "calculation": "Christoffel's equation for sound", "values": {"longitudinal speed of sound": 4.99, "transverse speed of sound": 2.72, "Debye temperature": 352}, "vCPU_hours": 0.0067, "longest_run": "Our DFT code, revPBE+D3 relaxation in a fixed cell for the elastic constants (3 atoms, 7×7×7 k-mesh, 3 steps): 3 s on 4 vCPUs (Intel Xeon)"}, {"method": "rVV10, from the elastic constants", "program": "VASP 6.6.1", "structure_from": "rVV10", "calculation": "Christoffel's equation for sound", "values": {"longitudinal speed of sound": 5.27, "transverse speed of sound": 2.81, "Debye temperature": 367}}, {"method": "vdW-DF-cx, from the elastic constants", "program": "VASP 6.6.1", "structure_from": "vdW-DF-cx", "calculation": "Christoffel's equation for sound", "values": {"longitudinal speed of sound": 5.2, "transverse speed of sound": 2.83, "Debye temperature": 372}}, {"method": "vdW-DF2, from the elastic constants", "program": "VASP 6.6.1", "structure_from": "vdW-DF2", "calculation": "Christoffel's equation for sound", "values": {"longitudinal speed of sound": 5.17, "transverse speed of sound": 2.78, "Debye temperature": 358}}, {"method": "vdW-DF3-opt2, from the elastic constants", "program": "VASP 6.6.1", "structure_from": "vdW-DF3-opt2", "calculation": "Christoffel's equation for sound", "values": {"longitudinal speed of sound": 5.27, "transverse speed of sound": 2.84, "Debye temperature": 373}}], "meta-GGAs": [{"method": "LAK, from the elastic constants", "program": "VASP 6.6.1", "structure_from": "LAK", "calculation": "Christoffel's equation for sound", "values": {"longitudinal speed of sound": 5.54, "transverse speed of sound": 3.02, "Debye temperature": 395}}, {"method": "MS2, from the elastic constants", "program": "VASP 6.6.1", "structure_from": "MS2", "calculation": "Christoffel's equation for sound", "values": {"longitudinal speed of sound": 5.36, "transverse speed of sound": 2.92, "Debye temperature": 383}}, {"method": "OFR2, from the elastic constants", "program": "VASP 6.6.1", "structure_from": "OFR2", "calculation": "Christoffel's equation for sound", "values": {"longitudinal speed of sound": 5.45, "transverse speed of sound": 3.03, "Debye temperature": 399}}, {"method": "revTPSS, from the elastic constants", "program": "VASP 6.6.1", "structure_from": "revTPSS", "calculation": "Christoffel's equation for sound", "values": {"longitudinal speed of sound": 5.2, "transverse speed of sound": 2.9, "Debye temperature": 378}}, {"method": "r²SCAN+D3, from the elastic constants", "program": "our DFT code", "structure_from": "r²SCAN+D3", "calculation": "Christoffel's equation for sound", "values": {"longitudinal speed of sound": 5.35, "transverse speed of sound": 2.88, "Debye temperature": 380}, "vCPU_hours": 0.013, "longest_run": "Our DFT code, r²SCAN+D3 relaxation in a fixed cell for the elastic constants (3 atoms, 7×7×7 k-mesh, 3 steps): 6 s on 4 vCPUs (Intel Xeon)"}, {"method": "r²SCAN+D4, from the elastic constants", "program": "our DFT code", "structure_from": "r²SCAN+D4", "calculation": "Christoffel's equation for sound", "values": {"longitudinal speed of sound": 5.34, "transverse speed of sound": 2.88, "Debye temperature": 379}, "vCPU_hours": 0.018, "longest_run": "Our DFT code, r²SCAN+D4 relaxation in a fixed cell for the elastic constants (3 atoms, 7×7×7 k-mesh, 3 steps): 7 s on 4 vCPUs (Intel Xeon)"}, {"method": "r²SCAN+rVV10, from the elastic constants", "program": "our DFT code", "structure_from": "r²SCAN+rVV10", "calculation": "Christoffel's equation for sound", "values": {"longitudinal speed of sound": 5.37, "transverse speed of sound": 2.88, "Debye temperature": 380}, "vCPU_hours": 0.019, "longest_run": "Our DFT code, r²SCAN+rVV10 relaxation in a fixed cell for the elastic constants (3 atoms, 7×7×7 k-mesh, 3 steps): 10 s on 4 vCPUs (Intel Xeon)"}, {"method": "r²SCAN, from the elastic constants", "program": "our DFT code", "structure_from": "r²SCAN", "calculation": "Christoffel's equation for sound", "values": {"longitudinal speed of sound": 5.32, "transverse speed of sound": 2.88, "Debye temperature": 378}, "vCPU_hours": 0.0089, "longest_run": "Our DFT code, r²SCAN relaxation in a fixed cell for the elastic constants (3 atoms, 7×7×7 k-mesh, 3 steps): 4 s on 4 vCPUs (Intel Xeon)"}, {"method": "r²SCAN, from the elastic constants", "program": "VASP 6.6.1", "structure_from": "r²SCAN", "calculation": "Christoffel's equation for sound", "values": {"longitudinal speed of sound": 5.36, "transverse speed of sound": 2.9, "Debye temperature": 381}}, {"method": "SCAN, from the elastic constants", "program": "VASP 6.6.1", "structure_from": "SCAN", "calculation": "Christoffel's equation for sound", "values": {"longitudinal speed of sound": 5.5, "transverse speed of sound": 2.94, "Debye temperature": 388}}], "hybrid functionals": [{"method": "B3LYP, from the polycrystal's moduli", "program": "our DFT code", "structure_from": "B3LYP", "calculation": "small strains in a hybrid", "notes": ["Our DFT code strained the relaxed crystal in B3LYP. Its stresses are corrected for a coarse k-mesh by runs of r²SCAN."], "values": {"Debye temperature": 369}, "vCPU_hours": 0.05, "longest_run": "Our DFT code, B3LYP relaxation in a fixed cell for the elastic constants (3 atoms, 4×4×4 k-mesh, 1 step): 5 s on 16 vCPUs (AMD EPYC)"}, {"method": "HSE06+D3, from the polycrystal's moduli", "program": "our DFT code", "structure_from": "HSE06+D3", "calculation": "small strains in HSE06", "notes": ["Our DFT code strained the relaxed crystal in HSE06+D3. Its stresses are corrected for a coarse k-mesh by runs of r²SCAN+rVV10."], "values": {"Debye temperature": 378}, "vCPU_hours": 0.078, "longest_run": "Our DFT code, r²SCAN+rVV10 relaxation in a fixed cell for the elastic constants (3 atoms, 7×7×7 k-mesh, 3 steps): 9 s on 4 vCPUs (Intel Xeon)"}, {"method": "HSE06, from the polycrystal's moduli", "program": "our DFT code", "structure_from": "HSE06", "calculation": "small strains in HSE06", "notes": ["Our DFT code strained the relaxed crystal in HSE06. Its stresses are corrected for a coarse k-mesh by runs of r²SCAN."], "values": {"Debye temperature": 372}, "vCPU_hours": 0.088, "longest_run": "Our DFT code, HSE06 relaxation in a fixed cell for the elastic constants (3 atoms, 4×4×4 k-mesh, 3 steps): 8 s on 16 vCPUs (Intel Xeon)"}, {"method": "HSEsol, from the polycrystal's moduli", "program": "our DFT code", "structure_from": "HSEsol", "calculation": "small strains in a hybrid", "notes": ["Our DFT code strained the relaxed crystal in HSEsol. Its stresses are corrected for a coarse k-mesh by runs of r²SCAN."], "values": {"Debye temperature": 383}, "vCPU_hours": 0.077, "longest_run": "Our DFT code, HSEsol relaxation in a fixed cell for the elastic constants (3 atoms, 4×4×4 k-mesh, 3 steps): 8 s on 16 vCPUs (AMD EPYC)"}, {"method": "PBE0, from the polycrystal's moduli", "program": "our DFT code", "structure_from": "PBE0", "calculation": "small strains in a hybrid", "notes": ["Our DFT code strained the relaxed crystal in PBE0. Its stresses are corrected for a coarse k-mesh by runs of r²SCAN."], "values": {"Debye temperature": 374}, "vCPU_hours": 0.1, "longest_run": "Our DFT code, PBE0 relaxation in a fixed cell for the elastic constants (3 atoms, 4×4×4 k-mesh, 3 steps): 13 s on 16 vCPUs (AMD EPYC)"}, {"method": "r²SCAN0, from the polycrystal's moduli", "program": "our DFT code", "structure_from": "r²SCAN0", "calculation": "small strains in a hybrid", "notes": ["Our DFT code strained the relaxed crystal in r²SCAN0. Its stresses are corrected for a coarse k-mesh by runs of r²SCAN."], "values": {"Debye temperature": 387}, "vCPU_hours": 0.11, "longest_run": "Our DFT code, r²SCAN0 relaxation in a fixed cell for the elastic constants (3 atoms, 4×4×4 k-mesh, 2 steps): 13 s on 16 vCPUs (AMD EPYC)"}, {"method": "r²SCANh, from the polycrystal's moduli", "program": "our DFT code", "structure_from": "r²SCANh", "calculation": "small strains in a hybrid", "notes": ["Our DFT code strained the relaxed crystal in r²SCANh. Its stresses are corrected for a coarse k-mesh by runs of r²SCAN."], "values": {"Debye temperature": 380}, "vCPU_hours": 0.072, "longest_run": "Our DFT code, r²SCANh relaxation in a fixed cell for the elastic constants (3 atoms, 4×4×4 k-mesh, 1 step): 9 s on 16 vCPUs (AMD EPYC)"}]}}